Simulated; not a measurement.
{"formula": "LaScO3", "space_group": "Pnma", "property": "the gap and the moments in a hybrid functional", "method": {"name": "a hybrid functional, starting from the crystal as relaxed in r²SCAN", "program": "dft", "settings": {"hybrid": "r2SCAN0"}, "run_in": "r²SCAN0", "as_run": ["The DFT code calculated the crystal as relaxed in r²SCAN, with no atom moved, in r²SCAN0, which has 25% exact exchange at every range, with the rest of exchange and correlation from r²SCAN."], "in_general": "Bands and any moments are made self-consistent in the hybrid from the ground state's magnetic order, with atoms held and without spin–orbit coupling. The less a crystal screens, the more exact exchange it needs. In our tests against 125 nonmagnetic solids' measured gaps, HSE06 was mostly nearer where PBE0 gave under 5 eV, which averaged 0.5 too wide. PBE0 was nearer above. Beyond 6.5 eV both fell short. The DFT code gives the levels and the moments, and our own scripts find the band edges among them."}, "notes": ["The DFT code calculated the crystal as relaxed in r²SCAN, with no atom moved, in r²SCAN0, which has 25% exact exchange at every range, with the rest of exchange and correlation from r²SCAN."], "structure": {"cell": {"a": 5.796, "b": 8.097, "c": 5.678}, "sites": [["La", "4c", 0.0438, 0.25, 0.4891], ["Sc", "4a", 0, 0, 0], ["O", "4c", 0.4679, 0.25, 0.598], ["O", "8d", 0.2042, 0.5522, 0.7043]], "relaxed_in": "r²SCAN", "starting_structure": "a measured one from the Crystallography Open Database"}, "values": {"band_gap_by_r²SCAN0_in_eV": 7.0}, "notes_on_the_results": {"notes": ["Band gap (r²SCAN0): 7.00 eV, direct, at Γ. r²SCAN's own gap is 4.50 eV, and direct."]}, "run_times": {"this_calculation": ["r²SCAN0 single point with band energies (20 atoms, 24 k-points, bands at 6 k-points): 47 s on 16 vCPUs (AMD EPYC)."]}}